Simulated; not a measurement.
{"formula": "La2Zn17", "space_group": "R-3m", "property": "surface energy and work function", "of": {"face": "(1 1 -2 0)", "terminations": ["La2Zn5, with 2 Zn at 1.30 Å beneath it as cut", "2 Zn, with Zn at 0.60 Å beneath it as cut"]}, "method": {"name": "r²SCAN on a slab", "program": "dft", "known_error": "In our r²SCAN tests, work functions were 0.2 eV too low on average and up to 0.7 (37 faces of 16 crystals), and five elements' mean surface energies within 21% of measurement; compounds' are untested."}, "notes": ["The surface stress is rough: in our test on one face of a metal, it went from 0.8 to 1.9 N/m with the mesh and the thickness.", "The cut breaks 35.0 Zn–Zn (2.58 to 2.90 Å) and 20.4 La–Zn (3.23 to 3.44 Å) bonds per nm², for the two new faces together.", "The slab's two sides differ, so its energy and stress are their means, and any pair of numbers is in the order of the terminations.", "The slab is bare and stoichiometric. A learned potential (PET-OMat) chose its cut and starting positions, from which r²SCAN relaxed it, with its middle held. A reconstruction may have been missed, and no other thickness was tried."], "caution": "Some of these results are doubtful; see the notes after them.", "structure": {"cell": {"a": 9.018, "c": 13.173}, "sites": [["La", "6c", 0, 0, 0.3369], ["Zn", "6c", 0, 0, 0.0978], ["Zn", "9d", 0.5, 0, 0.5], ["Zn", "18f", 0.2886, 0, 0], ["Zn", "18h", 0.1642, 0.8358, 0.4886]], "relaxed_in": "r²SCAN", "starting_structure": "a measured one from the Crystallography Open Database", "slab": {"atoms": 57, "thickness_A": 13.5, "surface_cell": {"a": 6.81, "b": 10.21, "gamma": 80.5}}}, "values": {"mean_surface_energy_J_per_m2": 1.18, "work_function_eV": [3.5, 4.14], "mean_tensile_surface_stress_averaged_over_directions_N_per_m": 1.1, "outer_atoms_move_out_from_slab_middle_A": [{"La": -0.03, "Zn": {"least": -0.2, "greatest": 0.01}}, {"Zn": -0.29}]}, "ground_state": {"method": "r²SCAN", "program": "dft", "energy_above_hull_meV_per_atom": 0, "magnetic_order": "none"}, "notes_on_the_results": {"notes": ["Relaxing forms new Zn–Zn bonds of 2.72 Å in place of severed ones.", "It moves Zn atoms by up to 1.1 Å, so the values are of a face that has rearranged, and may no longer end as it was cut.", "Another cut of this face gives 1.21 J/m², as the mean of its two sides."]}, "run_times": {"this_property": ["The learned potential PET-OMat, first guess at the structure, which DFT may not use (19 atoms): 10 s on 4 vCPUs (AMD EPYC).", "The learned potential PET-OMat, screening and relaxations of candidate slabs, 4 runs (at most 112 atoms): from 48 s (1 face) to 4.6 min (12 faces) on 16 vCPUs (AMD EPYC), summing to 8.4 min.", "r²SCAN relaxation in a fixed cell, 6 runs (cell with vacuum): from 67 s (38 atoms, 36 k-points, 5 steps) to 3.4 min (57 atoms, 24 k-points, 7 steps) on 16 vCPUs (AMD EPYC), summing to 13 min.", "r²SCAN single point, 10 runs: from 40 s (19 atoms, 640 k-points) to 3.0 min (57 atoms, 48 k-points, cell with vacuum) on 16 vCPUs, summing to 17 min.", "Together these used 10 vCPU-hours.", "These runs were for 6 cuts of its faces together."]}}